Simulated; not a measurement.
{"formula": "Tl2CeDySe4", "space_group": "P2/m", "property": "effective masses", "method": {"name": "r²SCAN+rVV10 without spin–orbit coupling or phonons, as the bare bands' conductivity masses, averaged over each edge's carriers at 300 K", "program": "Our DFT code and BoltzTraP2 26.3.1"}, "notes": ["A carrier's mass is the harmonic mean over directions.", "The distance to the next band is the least at one k-point, among the states within 0.1 eV of the edge.", "Spin–orbit coupling on its heavy atoms can change the masses markedly.", "Real 4f levels, which are left out, can lie within the gap, and then take the place of a band edge.", "The moments are held in their order, which a real crystal may have lost at 300 K. Another order, even of nearly the same energy, can halve or double a heavy mass.", "Values are capped at 50 mₑ. A heavier mass is only rough, and the interpolation's noise can make it far too light.", "The remaining notes are on the crystal's structure and ground state.", "Dy is calculated as trivalent, with its 4f electrons held in the core, so their moment and levels are left out. Its PAW file is pslibrary's, regenerated with an added f projector that was set by agreement with VASP.", "r²SCAN leaves the 4f electron of trivalent Ce at the Fermi level, which can make an insulator a metal. A partly filled 4f shell has several states in r²SCAN, and a calculation can end in one that is up to 0.1 eV per atom above the lowest.", "The ground state leaves out spin–orbit coupling, which may narrow or close its gap.", "r²SCAN+rVV10 can choose the wrong magnetic order, or give one to a crystal that really has none."], "caution": "Some of these results are doubtful; see the notes after them.", "structure": {"cell": {"a": 7.335, "b": 4.226, "c": 8.036, "beta": 107.6}, "sites": [["Tl", "1a", 0, 0, 0], ["Tl", "1e", 0.5, 0.5, 0], ["Ce", "1f", 0, 0.5, 0.5], ["Dy", "1g", 0.5, 0, 0.5], ["Se", "2m", 0.2467, 0, 0.7112], ["Se", "2n", 0.2733, 0.5, 0.2928]], "relaxed_in": "r²SCAN+rVV10", "starting_structure": "a calculated one from the Alexandria database"}, "values": {"electron_mass_mₑ": 8.5, "electron_masses_by_direction_mₑ": {"along b": 5.6, "at 17° from [10−1]": 8.4, "at 12° from [101]": 18}, "electron_density_of_states_mass_mₑ": 9.8, "effective_density_of_conduction_states_at_300_K_per_cm3": 7.7e+20, "distance_to_the_next_conduction_band_of_its_spin_eV": 0.0, "hole_mass_mₑ": "over 50", "hole_masses_by_direction_mₑ": {"along [10−1]": "over 50", "along b": "over 50", "at 5° from [101]": "over 50"}, "hole_density_of_states_mass_mₑ": 26, "effective_density_of_valence_states_at_300_K_per_cm3": 3.4e+21, "distance_to_the_next_valence_band_of_its_spin_eV": 0.53}, "ground_state": {"method": "r²SCAN+rVV10", "program": "our DFT code", "energy_above_hull_meV_per_atom": 5, "magnetic_order_without_the_4f_moments_of_Dy": "antiferromagnetic", "kind_of_order_is_decided_in_this_method": false}, "notes_on_the_results": {"notes": ["Holes: 910 mₑ along [10−1], 1000 along b and 1200 at 5° from [101], with a harmonic mean of 1000. Their density-of-states mass, with all bands and valleys, is 26.5 mₑ. At the edge's own wavevector, the next band of its spin lies 0.53 eV lower. Among the states within 0.1 eV of the edge, that vertical distance is no smaller.", "HSE06 puts a band edge in another valley, so the masses may differ from these.", "The gap of these bands, 0.98 eV, is well under HSE06's, 1.80, so their edges may be other states than the real ones, or have other shapes.", "The conduction band may be cerium's 4f, which r²SCAN misplaces.", "The magnetic cell is twice as large as the crystal's primitive cell. That folds the bands, so the next band can be the same one, brought from another wavevector.", "The remaining notes are on the crystal's structure and ground state.", "The magnetic order is undecided, since the lowest states are too close to rank with confidence.", "The gap depends on the order: in r²SCAN+rVV10 and on the same k-points, another state, with a net moment of 1.0 μB per formula unit, has a gap that is 0.10 eV narrower.", "Beside the open 4f shell of trivalent Ce, the gap in r²SCAN+rVV10 usually opens at the 4f levels, and one of this size was typically a third of HSE06's in our tests."], "on_the_method": {"known_error": "We have no test on magnets or on bands as narrow as its electrons' and holes', whose masses depend strongly on the functional, and whose real carriers often hop as small polarons."}}, "run_times": {"this_property": ["Our DFT code, r²SCAN+rVV10 single point with band energies, 5 runs (16 atoms, 84 k-points, spin-polarised): from 96 s (bands at 37 k-points) to 7.0 min (bands at 320 k-points) on 16 vCPUs (Intel Xeon), summing to 22 min.", "BoltzTraP2, band interpolation and Boltzmann transport (16 atoms, 14 bands, 502 irreducible k-points): 6 s on 4 vCPUs (Intel Xeon).", "Together these used 5.9 vCPU-hours."]}}